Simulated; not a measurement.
{"formula": "Hf2TiNi3PdAs4", "space_group": "Pm", "property": "orbital make-up of the electronic states", "method": {"name": "r²SCAN, with Löwdin's projections of the states", "program": "our DFT code", "known_error": "In our tests on 61 crystals, our DFT code and VASP agreed within 0.05 eV on a centre and 1 point on a share nine times in ten, but another choice of orbitals often changes a share by 10 to 60% of itself, and typically moves a centre by 0.1 eV, or by 0.3 for an early metal's d and 0.7 for a metal's p."}, "notes": ["Our DFT code projects the states on free atoms' orbitals, made orthogonal by Löwdin's method, and our own script averages over energy, so counts and shares are approximate.", "A shell's centre is the mean energy of the middle 80% of its filled states, over all its element's atoms, and its marks are the means around their 10% and 90% points. Its count includes its share of the bonds, so a formally empty shell has one too.", "Energies are from the Fermi level, and states are counted down to −12 eV, or −17 for Hf 5d, Ti 3d, As 4s and As 4p. A shell may have gaps between its marks, so its centre is a mean and needn't be a level. Weight in a distant band can pull a mark far out, and the centre too.", "Densities of states are of both spins, and are converged to about 5%, except beside narrow peaks and in dips. Those at the Fermi level are averaged over about 0.1 eV, so beside a steep edge they take in its tail.", "The rest of the states lies in shells that aren't named, such as most elements' outer s, or in no orbital, as between the atoms. Most metals' empty p shells aren't projected on, so their neighbours' counts and shares take in part of that weight.", "These states are calculated without spin–orbit coupling, which would split Hf 5d."], "values": {"filled_shells": {"Hf 5d": {"electrons_per_atom": 3.1, "centre_eV": -3.28, "lower_mark_eV": null, "upper_mark_eV": -0.8}, "Ti 3d": {"electrons_per_atom": 3.0, "centre_eV": -2.36, "lower_mark_eV": -6.3, "upper_mark_eV": -0.6}, "Ni 3d": {"electrons_per_atom": 8.9, "centre_eV": -2.25, "lower_mark_eV": -4.1, "upper_mark_eV": -1.0}, "Pd 4d": {"electrons_per_atom": 9.1, "centre_eV": -4.27, "lower_mark_eV": -6.0, "upper_mark_eV": -2.0}, "As 4s": {"electrons_per_atom": 1.6, "centre_eV": -12.25, "lower_mark_eV": -13.3, "upper_mark_eV": -7.8}, "As 4p": {"electrons_per_atom": 3.8, "centre_eV": -4.46, "lower_mark_eV": -6.7, "upper_mark_eV": -1.4}}, "states_at_the_fermi_level_per_eV_per_atom": 0.13, "mean_states_per_eV_per_atom_in_ranges_from_the_fermi_level": {"−1.5 to 0 eV": 0.64, "−0.3 to 0 eV": 0.16, "0 to 0.3 eV": 0.49, "0 to 1.5 eV": 0.58}, "shares_at_the_fermi_level_percent": {"Ni 3d": 27, "Hf 5d": 24, "Ti 3d": 23, "As 4p": 16, "Pd 4d": 5, "As 4s": 1, "the rest": 4}, "states_at_the_fermi_level_per_eV_per_atom_of_its_element": {"Hf 5d": 0.18, "Ti 3d": 0.33, "Ni 3d": 0.13, "Pd 4d": 0.068, "As 4s": 0.004, "As 4p": 0.059}}, "structure": {"cell": {"a": 6.332, "b": 3.765, "c": 7.29, "beta": 90.88}, "sites": [["Hf", "1a", 0, 0, 0], ["Hf", "1b", 0.0683, 0.5, 0.3729], ["Ti", "1a", 0.509, 0, 0.8646], ["Ni", "1a", 0.3992, 0, 0.241], ["Ni", "1a", 0.9064, 0, 0.6224], ["Ni", "1b", 0.6914, 0.5, 0.1206], ["Pd", "1b", 0.1731, 0.5, 0.7458], ["As", "1a", 0.3246, 0, 0.553], ["As", "1a", 0.7665, 0, 0.3155], ["As", "1b", 0.3127, 0.5, 0.0677], ["As", "1b", 0.767, 0.5, 0.7882]], "relaxed_in": "r²SCAN", "starting_structure": "a calculated one from the Open Quantum Materials Database"}, "ground_state": {"method": "r²SCAN", "program": "our DFT code", "energy_above_hull_meV_per_atom": 24, "magnetic_order": "none"}, "notes_on_the_results": {"notes": ["Part of Hf 5d lies far down, among the s bands, which pull its lower mark down to −8.6 eV, so that isn't given as a value.", "Within 1.5 eV of the Fermi level the density of states, per eV and atom and averaged over about 0.1 eV, is highest (1.03) at the lower end of that range. Within 1.5 eV of the Fermi level it is lowest (0.12) at −0.05 eV."]}, "run_times": {"this_property": ["Our DFT code, r²SCAN single point with density of states (11 atoms, 300 k-points, 1,782-point k-mesh for the density of states): 2.0 min on 16 vCPUs (AMD EPYC)."]}}